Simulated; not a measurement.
{"formula": "TiNb2C2", "space_group": "C2/c", "property": "pair of antisites", "of": {"defect": "Nb and Ti on each other's sites", "charge": 0}, "method": {"name": "r²SCAN supercell, relaxed in a fixed cell", "program": "dft", "known_error": "It wasn't checked against measurement; in our tests larger cells changed it by up to 0.52 eV, and may change it by more where the two atoms aren't neighbours or leave their sites."}, "notes": ["Two nearby atoms of unlike elements, from among Nb and Ti, were exchanged in a supercell of 60 atoms that repeats every 9.4 Å, and all atoms were relaxed in the fixed cell.", "An element's sites are numbered in the order in which the structure lists them."], "structure": {"cell": {"a": 5.373, "b": 9.43, "c": 5.378, "beta": 109.03}, "sites": [["Ti", "4e", 0, 0.0684, 0.25], ["Nb", "4e", 0, 0.4308, 0.25], ["Nb", "4e", 0, 0.7517, 0.25], ["C", "8f", 0.2457, 0.0829, 0.0015]], "relaxed_in": "r²SCAN", "starting_structure": "a calculated one from the Alexandria database"}, "values": {"energy_to_exchange_two_nearby_atoms_eV": -0.07}, "ground_state": {"method": "r²SCAN", "program": "dft", "energy_above_hull_meV_per_atom": 53, "magnetic_order": "none"}, "notes_on_the_results": {"notes": ["The cheapest pair is Nb1–Ti (2.98 Å), whose exchange takes −0.07 eV. Since that is below zero, the crystal is lower with some atoms exchanged than in this order.", "The mean distance to the atoms that were nearest to each site goes from 2.17 to 2.13 Å with Ti on Nb1's site (4 C) and from 2.14 to 2.18 Å with Nb on Ti's site (4 C).", "A learned potential (PET-OMat) gave DFT its first guesses, and found no other low minimum by pushing the atoms around this pair, leaving aside any in which it goes back. Also relaxed: Nb1–Ti (3.12 Å), 0.04 eV higher; Nb1–Ti (3.42 Å), 0.04 eV higher; Nb2–Ti (2.99 Å), 0.04 eV higher; Nb2–Ti (3.18 Å), 0.06 eV higher; Nb2–Ti (3.20 Å), 0.07 eV higher."]}, "run_times": {"this_property": ["The learned potential PET-OMat, relaxations of a supercell with an antisite pair (60 atoms, 6 defect positions): 17 s on 16 vCPUs (AMD EPYC).", "r²SCAN relaxation in a fixed cell, 7 runs (60 atoms, 24 k-points, 4 steps): 35 s to 1.8 min each on 16 vCPUs (Intel Xeon), summing to 7.3 min.", "r²SCAN single point, 18 runs (60 atoms): from 89 s (24 k-points, spin-polarised) to 14 min (180 k-points) on 16 vCPUs (Intel Xeon), summing to 65 min.", "r²SCAN single point, 2 runs (10 atoms): 22 s (144 k-points) and 42 s (1,080 k-points) on 4 vCPUs (Intel Xeon).", "Together these used 19 vCPU-hours.", "Its runs, timed or not, include those on the perfect crystal."]}}